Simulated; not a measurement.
{"formula": "RbAgZnTe2", "space_group": "Cmme", "property": "band gap", "method": {"name": "HSE06, without phonons or spin–orbit coupling, but for the values that name the coupling", "program": "dft", "known_error": "In our tests on 80 compounds of Cu or Ag, HSE06 missed the measured gap by 0.35 eV on average, and was usually too narrow."}, "notes": ["HSE06's band edges were sought on its k-mesh, at points where the ground state's bands lie at or near their edges, and where its own levels pointed to a narrower gap. So a place that symmetry doesn't fix is usually taken from those bands, and is only rough.", "The change that spin–orbit coupling makes to the gap is from HSE06 made self-consistent with it.", "Coordinates of k are in the reciprocal axes of the conventional cell."], "structure": {"cell": {"a": 6.206, "b": 14.878, "c": 7.041}, "sites": [["Rb", "4g", 0, 0.25, 0.2462], ["Ag", "4c", 0, 0, 0], ["Zn", "4b", 0.25, 0, 0.5], ["Te", "8m", 0, 0.1101, 0.7073]], "relaxed_in": "r²SCAN+rVV10", "starting_structure": "a calculated one from the Alexandria database"}, "values": {"band_gap_eV": 2.39, "gap_type": "indirect", "valence_top_at": "zone-boundary point k = (0, 0, 0.5)", "conduction_bottom_at": "near k = (0.36, 1, 0.42)", "least_direct_gap_eV": 2.62, "least_direct_gap_at": "Γ", "band_gap_with_spin_orbit_eV": 2.25, "least_direct_gap_with_spin_orbit_eV": 2.6}, "ground_state": {"method": "r²SCAN+rVV10", "program": "dft", "energy_above_hull_meV_per_atom": 57, "band_gap_eV": 1.89, "band_gap_with_spin_orbit_eV": 1.78, "magnetic_order": "none"}, "run_times": {"this_property": ["HSE06 single point with band energies, 2 runs (10 atoms): 30 s (36 k-points, bands at 6 k-points) and 32 s (3×3×3 k-mesh, bands at 3 k-points) on 16 vCPUs (Intel Xeon).", "HSE06+SOC single point with band energies (10 atoms, 3×3×3 k-mesh, bands at 3 k-points): 2.1 min on 32 vCPUs (Intel Xeon).", "Together these used 84 vCPU-minutes."]}}